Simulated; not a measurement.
{"property": "hyperfine couplings of a paramagnetic defect, as ESR and ENDOR would see them", "host": "bulk hexagonal BN", "formula": "BN", "defect": "a vacancy of B next to an interstitial H", "symbol": "v_B–H_i", "charge": -1, "spin_S": "1/2", "method": "Every coupling is calculated by DFT, and not measured, in the plane-wave PAW program VASP 6.6.1 (a patched build), with the tensors as in Szász, Hornos, Marsman and Gali (Phys. Rev. B 88, 075202). Each is under its method's name: the screened hybrid HSE06; DD-PBE0, an unscreened hybrid with a share of 1/ε∞ = 0.262 of exact exchange (with ε∞ from r²SCAN in our DFT code); the meta-GGA r²SCAN; or the GGA PBEsol. With less exact exchange a trapped carrier tends to spread further. The cell has 168 sites, on the measured lattice (Wyckoff, Crystal Structures, volume 1, 1963), with the Γ point alone, a cutoff of 400 eV and the PAW files B, H and N. The starting structure and the spin came from an earlier search over sites, shapes and spins, in r²SCAN and HSE06 in our DFT code. HSE06 relaxed it at that spin, aiming at forces under 0.05 eV/Å. Each method was then made self-consistent at that one structure and spin, from HSE06's orbitals. The contact term includes VASP's perturbative term for the core's polarisation at B and N, which VASP finds with a GGA's potential in every method. The calculation is scalar-relativistic, with no spin–orbit coupling, and so has no g shift and no orbital term. It has no vibrations either. Nuclear spins, moments and abundances are from EasySpin's table, after Stone (IAEA INDC(NDS)-0658 and 0650).", "lab_check": "For nuclei other than transition-metal guests' own, the method passed its check against 73 measured couplings of 45 centres: HSE06's median error in a coupling's size was 7%, with 65 within 30%. DD-PBE0's was 7%, r²SCAN's 10% and PBEsol's 19%. HSE06's median error in 16 measured quadrupole couplings' sizes was 8%, and 58 of 71 centres had the point group of their source's model. Signs weren't checked, and many of the measured values were read from abstracts or from others' tables. Another 8 measured centres have no finished calculation.", "known_error": "In tests in HSE06 on a few centres, the largest coupling of the atom with the most spin changed by up to 7% in a cell twice as large (5 centres, in SiC, AlN, Si₃N₄ and HfO₂), by up to 3% with a higher cutoff and finer grids (9 centres), and by under 1% when relaxed further (10). In the first two of those tests, weaker couplings changed by up to 11% and 6%. All of those were at the Γ point. For five more centres in smaller cells of InGaZnO₄, In₂O₃ and ZnO, three of them at a mean-value point, the higher cutoff and finer grids changed none by over 4%. In narrower gaps the spin reaches further, and the errors are larger: for Se⁺ in Si, in PBEsol, 512 sites on a mesh changed the nearest Si's coupling by about 20%, and a weaker one by over a factor of two. Each PAW file was tested on a few small radicals or free ions, against all-electron X2C in PySCF in the same functional, with the coupling's operator by our own code. Each isotope below has VASP's error in a for the worst test with s-like spin, and for the worst with pure p or d spin, whose a comes from polarisation alone, where there was such a test. Those errors are percentages of the all-electron HSE06 value, and a positive one lies on the side away from zero. With p or d spin, much of r²SCAN's and PBEsol's difference from HSE06 in a is this error in the core's treatment, so b and the atoms' spins compare the functionals more fairly. The field gradients weren't tested in that way. Quadrupole couplings of B, Zn, Ga, Ge and In may be somewhat off. Searching 61 defects again, with three times the random moves, found a lower state at 7 of their 183 stable charges (4%).", "definitions": "Couplings are for H = S·A·I, with the state's whole spin S, and include the sign of the isotope's magnetic moment. The isotropic part a is the contact term. The axial part b is half of the dipolar principal value of largest size, so an axial tensor has a + 2b along its axis and a − b across it. At g = 2, 28.0 MHz splits a line by 1 mT. Vzz is the electric field gradient's principal value of largest size, and η is |Vxx − Vyy|/|Vzz|. In the methods other than HSE06, b and Vzz are from the principal values whose axes lie nearest to HSE06's. An atom's spin is the net spin, in electrons, of all the space that is nearer to it than to any other atom, so a vacancy's is shared among its neighbours. The parts by angular momentum are those within its PAW sphere, which misses much of a diffuse orbital and can take in some of a neighbour's. Places are in Å from the defect's middle. They and the axes are in the Cartesian frame of the primitive cell below. A small v is a vacancy.", "structure_in_HSE06": {"in_words": "One H lies between the sites, with 1 N at 1.02 Å. A 3-fold site of B is empty, 0.55 Å from the H.", "atoms_as_element_x_y_z_spin": ["H -0.24 -0.14 0.00 0.02", "N -1.12 -0.65 0.00 -0.01", "N 1.58 -0.58 0.00 0.43", "N 0.29 1.66 0.00 0.43"]}, "spin_on_all_atoms_by_element": {"HSE06": {"B": 0.02, "H": 0.02, "N": 0.96}, "DD-PBE0": {"B": 0.02, "H": 0.02, "N": 0.96}, "r²SCAN": {"B": 0.01, "H": 0.02, "N": 0.96}, "PBEsol": {"B": 0.04, "H": 0.03, "N": 0.93}}, "isotopes": {"¹H": {"I": "1/2", "γ/2π_MHz/T": 42.577, "natural_abundance_percent": 99.9885, "tests_on_radicals": {"with s-like spin": {"all_electron_a_in_HSE06_MHz": 1440, "VASP's_error_percent": {"HSE06": 0, "r²SCAN": 1, "PBEsol": 0}}}}, "¹⁴N": {"I": "1", "γ/2π_MHz/T": 3.078, "Q_barn": 0.02044, "natural_abundance_percent": 99.632, "tests_on_radicals": {"with s-like spin": {"all_electron_a_in_HSE06_MHz": 127, "VASP's_error_percent": {"HSE06": 2, "r²SCAN": 13, "PBEsol": 5}}, "with pure p spin": {"all_electron_a_in_HSE06_MHz": 26.2, "VASP's_error_percent": {"HSE06": 6, "r²SCAN": 67, "PBEsol": 22}}, "VASP's_error_in_b_in_HSE06_percent": 3}}, "¹¹B": {"I": "3/2", "γ/2π_MHz/T": 13.663, "Q_barn": 0.04059, "natural_abundance_percent": 80.1, "tests_on_radicals": {"with s-like spin": {"all_electron_a_in_HSE06_MHz": 375, "VASP's_error_percent": {"HSE06": 1, "r²SCAN": 2, "PBEsol": 4}}, "with pure p spin": {"all_electron_a_in_HSE06_MHz": -22.0, "VASP's_error_percent": {"HSE06": 99, "r²SCAN": -81, "PBEsol": 5}}, "VASP's_error_in_b_in_HSE06_percent": 2}}}, "about_the_shells": "No symmetry was imposed on the runs. The approximate point group has those of the crystal's operations that keep the nearby atoms within 0.07 Å (0.2 Å in a flexible network, if its bonds match), and the main spins and their couplings within 15%, in HSE06 or on a mesh if one was run. Spins and tensors are averaged over it, since the supercell and its k-point often have less symmetry than the defect. Where they split like nuclei by more than that, the group found is too low. A shell is the nuclei of one element that lie about as far from the defect's middle and whose principal values match within about 5% of the largest, by symmetry or by chance. Its values are their mean, and its place, neighbours and axis are those of one of them. Only the defect's own atoms, those with the most spin and the most strongly coupled are given, and none that lies nearly as close to the defect's image in the next cell. The values are for one frozen structure, whose spin can be gathered on fewer atoms than ESR finds. A real centre that hops or tunnels between like distortions shows their average, and one on another of the host's sites may differ.", "approximate_point_group": "C2v", "shells": [{"nucleus": "¹H", "count": 1, "role": "the defect's own", "place_Å": "-0.24 -0.14 0.00", "from_the_nearest_atom_with_the_most_spin_Å": 1.87, "neighbours": "1 N at 1.02 Å", "spin_on_each_atom": {"HSE06": 0.022, "DD-PBE0": 0.021, "r²SCAN": 0.023, "PBEsol": 0.031}, "spin_in_its_sphere_in_HSE06": {"p": -0.001}, "isotropic_a_MHz": {"HSE06": 0.79, "DD-PBE0": 0.96, "r²SCAN": 1.18, "PBEsol": -0.08}, "axial_b_MHz": {"HSE06": -7.82, "DD-PBE0": -7.82, "r²SCAN": -7.77, "PBEsol": -7.86}, "principal_values_in_HSE06_MHz": [-14.9, 11.4, 5.87], "axis_of_b_in_HSE06": "0.00 0.00 1.00"}, {"nucleus": "¹⁴N", "count": 2, "role": "the one with the most spin in HSE06", "place_Å": "1.58 -0.58 0.00", "neighbours": "2 B at 1.39 to 1.41 Å", "spin_on_each_atom": {"HSE06": 0.431, "DD-PBE0": 0.432, "r²SCAN": 0.424, "PBEsol": 0.403}, "spin_in_its_sphere_in_HSE06": {"s": 0.034, "p": 0.314}, "isotropic_a_MHz": {"HSE06": 82.2, "DD-PBE0": 82.8, "r²SCAN": 85.4, "PBEsol": 67.6}, "core's_part_of_a_in_HSE06_MHz": -21.8, "axial_b_MHz": {"HSE06": 22.2, "DD-PBE0": 22.2, "r²SCAN": 22.0, "PBEsol": 20.3}, "principal_values_in_HSE06_MHz": [126, 61.4, 58.6], "axis_of_b_in_HSE06": "0.82 -0.57 0.00", "quadrupole_coupling_eQVzz/h_MHz": {"HSE06": 1.13, "DD-PBE0": 1.14, "r²SCAN": 1.01, "PBEsol": 0.83}, "η_in_HSE06": 0.37}, {"nucleus": "¹¹B", "count": 2, "place_Å": "1.48 -1.98 0.00", "from_the_nearest_atom_with_the_most_spin_Å": 1.41, "neighbours": "3 N at 1.41 to 1.48 Å", "spin_on_each_atom": {"HSE06": 0.012, "DD-PBE0": 0.012, "r²SCAN": 0.011, "PBEsol": 0.016}, "spin_in_its_sphere_in_HSE06": {"s": 0.002, "p": 0.005}, "isotropic_a_MHz": {"HSE06": 8.56, "DD-PBE0": 8.56, "r²SCAN": 5.28, "PBEsol": 10.0}, "core's_part_of_a_in_HSE06_MHz": -0.3, "axial_b_MHz": {"HSE06": 5.22, "DD-PBE0": 5.23, "r²SCAN": 5.19, "PBEsol": 4.89}, "principal_values_in_HSE06_MHz": [19.0, 4.52, 2.18], "axis_of_b_in_HSE06": "0.20 0.98 0.00", "quadrupole_coupling_eQVzz/h_MHz": {"HSE06": 3.45, "DD-PBE0": 3.47, "r²SCAN": 3.48, "PBEsol": 3.19}, "η_in_HSE06": 0.3}, {"nucleus": "¹¹B", "count": 2, "place_Å": "2.76 0.16 0.00", "from_the_nearest_atom_with_the_most_spin_Å": 1.39, "neighbours": "3 N at 1.39 to 1.47 Å", "spin_on_each_atom": {"HSE06": -0.005, "DD-PBE0": -0.005, "r²SCAN": -0.006, "PBEsol": 0.0}, "spin_in_its_sphere_in_HSE06": {"s": -0.002, "p": -0.008}, "isotropic_a_MHz": {"HSE06": -9.23, "DD-PBE0": -9.46, "r²SCAN": -12.5, "PBEsol": -4.94}, "core's_part_of_a_in_HSE06_MHz": 1.65, "axial_b_MHz": {"HSE06": 3.23, "DD-PBE0": 3.24, "r²SCAN": 3.16, "PBEsol": 3.08}, "principal_values_in_HSE06_MHz": [-14.3, -10.6, -2.76], "axis_of_b_in_HSE06": "0.83 0.56 0.00", "quadrupole_coupling_eQVzz/h_MHz": {"HSE06": 3.6, "DD-PBE0": 3.62, "r²SCAN": 3.64, "PBEsol": 3.33}, "η_in_HSE06": 0.33}, {"nucleus": "¹⁴N", "count": 2, "place_Å": "2.75 -2.74 0.00", "from_the_nearest_atom_with_the_most_spin_Å": 2.46, "neighbours": "3 B at 1.44 to 1.48 Å", "spin_on_each_atom": {"HSE06": 0.022, "DD-PBE0": 0.022, "r²SCAN": 0.025, "PBEsol": 0.025}, "spin_in_its_sphere_in_HSE06": {"s": 0.003, "p": 0.017}, "isotropic_a_MHz": {"HSE06": 8.06, "DD-PBE0": 8.08, "r²SCAN": 8.95, "PBEsol": 7.85}, "core's_part_of_a_in_HSE06_MHz": -1.2, "axial_b_MHz": {"HSE06": 1.45, "DD-PBE0": 1.44, "r²SCAN": 1.59, "PBEsol": 1.56}, "principal_values_in_HSE06_MHz": [10.9, 6.62, 6.6], "axis_of_b_in_HSE06": "-0.66 0.75 0.00", "quadrupole_coupling_eQVzz/h_MHz": {"HSE06": -0.15, "DD-PBE0": -0.16, "r²SCAN": -0.09, "PBEsol": 0.07}, "η_in_HSE06": 0.52}, {"nucleus": "¹⁴N", "count": 2, "place_Å": "1.51 3.78 0.00", "from_the_nearest_atom_with_the_most_spin_Å": 2.45, "neighbours": "3 B at 1.43 to 1.47 Å", "spin_on_each_atom": {"HSE06": 0.02, "DD-PBE0": 0.02, "r²SCAN": 0.022, "PBEsol": 0.023}, "spin_in_its_sphere_in_HSE06": {"s": 0.003, "p": 0.015}, "isotropic_a_MHz": {"HSE06": 7.12, "DD-PBE0": 7.13, "r²SCAN": 7.87, "PBEsol": 7.14}, "core's_part_of_a_in_HSE06_MHz": -1.1, "axial_b_MHz": {"HSE06": 1.31, "DD-PBE0": 1.3, "r²SCAN": 1.45, "PBEsol": 1.45}, "principal_values_in_HSE06_MHz": [9.73, 5.83, 5.79], "axis_of_b_in_HSE06": "0.22 0.98 0.00", "quadrupole_coupling_eQVzz/h_MHz": {"HSE06": 0.07, "DD-PBE0": 0.08, "r²SCAN": 0.03, "PBEsol": -0.05}}, {"nucleus": "¹⁴N", "count": 1, "place_Å": "-1.12 -0.65 0.00", "from_the_nearest_atom_with_the_most_spin_Å": 2.7, "neighbours": "1 H at 1.02 Å and 2 B at 1.40 Å", "spin_on_each_atom": {"HSE06": -0.005, "DD-PBE0": -0.006, "r²SCAN": -0.004, "PBEsol": -0.002}, "spin_in_its_sphere_in_HSE06": {"s": -0.002, "p": -0.004}, "isotropic_a_MHz": {"HSE06": -6.43, "DD-PBE0": -6.61, "r²SCAN": -5.43, "PBEsol": -3.56}, "core's_part_of_a_in_HSE06_MHz": 0.21, "axial_b_MHz": {"HSE06": 0.3, "DD-PBE0": 0.3, "r²SCAN": 0.29, "PBEsol": 0.24}, "principal_values_in_HSE06_MHz": [-6.9, -6.55, -5.83], "axis_of_b_in_HSE06": "-0.50 0.87 0.00", "quadrupole_coupling_eQVzz/h_MHz": {"HSE06": -0.18, "DD-PBE0": -0.19, "r²SCAN": -0.15, "PBEsol": 0.06}, "η_in_HSE06": 0.29}, {"nucleus": "¹¹B", "count": 2, "place_Å": "2.74 -4.18 0.00", "from_the_nearest_atom_with_the_most_spin_Å": 3.78, "neighbours": "3 N at 1.44 to 1.45 Å", "spin_on_each_atom": {"HSE06": 0.004, "DD-PBE0": 0.004, "r²SCAN": 0.004, "PBEsol": 0.004}, "spin_in_its_sphere_in_HSE06": {"s": 0.001, "p": 0.003}, "isotropic_a_MHz": {"HSE06": 5.16, "DD-PBE0": 5.12, "r²SCAN": 5.75, "PBEsol": 5.67}, "core's_part_of_a_in_HSE06_MHz": -0.28, "axial_b_MHz": {"HSE06": 0.77, "DD-PBE0": 0.77, "r²SCAN": 0.85, "PBEsol": 0.83}, "principal_values_in_HSE06_MHz": [6.7, 4.47, 4.3], "axis_of_b_in_HSE06": "0.00 1.00 0.00", "quadrupole_coupling_eQVzz/h_MHz": {"HSE06": 3.69, "DD-PBE0": 3.71, "r²SCAN": 3.71, "PBEsol": 3.41}, "η_in_HSE06": 0.08}], "agreement_between_methods": {"about": "Each is against HSE06. The overlap is 1 − Σ|s − s′|/Σ(|s| + |s′|) over all atoms, and is 1 where their spins are the same. The counts and the mean are over the shells above that have a principal value of 5 MHz or more in HSE06, and the mean is of the changes' sizes, in the principal value whose axis lies nearest to that of HSE06's largest. DD-PBE0 has nearly HSE06's share of exact exchange in this host, so their agreement is little test.", "DD-PBE0": {"overlap_of_the_atoms'_spins": 1.0, "shells_with_the_same_sign_of_a": "8 of 8", "same_strongest_shell": true, "mean_change_in_the_largest_principal_value_percent": 1}, "r²SCAN": {"overlap_of_the_atoms'_spins": 0.98, "shells_with_the_same_sign_of_a": "8 of 8", "same_strongest_shell": true, "mean_change_in_the_largest_principal_value_percent": 12}, "PBEsol": {"overlap_of_the_atoms'_spins": 0.95, "shells_with_the_same_sign_of_a": "7 of 8", "same_strongest_shell": true, "mean_change_in_the_largest_principal_value_percent": 14}}, "host_crystal": {"space_group": "P6_3/mmc", "primitive_cell_Å": ["2.5040 0.0000 0.0000", "-1.2520 2.1685 0.0000", "0.0000 0.0000 6.6610"], "supercell_matrix": [[-2, 3, -1], [-2, 3, 1], [5, 3, -1]], "nearest_image_Å": 12.8}, "run_times": ["a rough start in PBEsol or PBEsol+U, an HSE06 relaxation, and the couplings in HSE06 and then in the three other methods, in VASP (168 atoms): 2,397 s on 16 vCPUs (AMD EPYC)."]}